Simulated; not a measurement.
{"film": "amorphous In–Ga–Zn oxide (In:Ga:Zn = 10:1:1)", "defect": "an oxygen vacancy", "method": "Plane-wave PAW DFT in VASP 6.6.1, with the potentials In_d, Ga_d_GW, Zn, O and H, at 450 eV, in a periodic amorphous cell of about 72 metal atoms, made self-consistent at the one k-point (¼, ¼, ¼). Each run begins with a rough one in PBEsol, which in a charged cell gives a BRMIX warning, as it starts from neutral atoms. Every run is a single point at a structure that r²SCAN relaxed in our DFT code, in a cell that a learned potential had quenched. A defect's structure is a minimum from a search about one site. It needn't be the lowest there, nor its charge the stable one. The cell has one defect for about 100 O, and a uniform background cancels any charge. Its O are matched to the perfect film's by the least movement, which also names any vacant site, and a distance from the defect is from the nearest of that site and its H. r²SCAN and LAK are meta-GGAs, and HSE06 is a screened hybrid. A quadrupole coupling, as NMR sees it, is C_Q = eQV_zz/h, where V_zz is the largest principal value in size of the electric field gradient at the nucleus, with the atoms at rest and no spin. η is that tensor's asymmetry, from 0 to 1, and near 1 the sign of C_Q means little. Q is 2.85783 for ²H, −25.58 for ¹⁷O, 772 for ¹¹⁵In, 107 for ⁷¹Ga and 122 for ⁶⁷Zn, in mb (Pyykkö, Mol. Phys. 116, 1328, 2018), the last good to 8%. The cores are frozen, so their polarisation is left out. The atoms described are any H, any hydroxyl's O, the nearest metal to any H on metal and, where electrons are trapped, the nearby metal or pair of metals whose spheres gain most s electrons in r²SCAN. Beside an H, those must also match the metals that hold the electrons in our DFT code. If that leaves no O or no metal, the most changed one is added, which is that within 4 Å whose 1s level the defect moves most, up or down. In, Ga and Zn count as bonded to O within 2.65, 2.35 and 2.5 Å, and to H within 2.45, 2.2 and 2.25, and H to O within 1.3.", "film's_making": "The film is modelled by 7 cubic, periodic and stoichiometric cells of 177 atoms, with no surface and no hydrogen of their own. A learned potential cooled each from a melt, at 30 K/ps from 1,900 to 700 K, at no pressure. Most compositions were cooled more slowly, but those like this one then tend to crystallise. 1 more of this film's cells was dropped for beginning to crystallise. r²SCAN relaxed the cells to zero pressure, though a cube keeps a shear stress of about 1 GPa, and aged them: it put a vacancy (neutral, and +2) or a proton at each O, or a hydride beside each metal atom, relaxed, undid that and relaxed again, and kept any form that was over 0.04 eV lower with no O–O or metal–metal bond. A wider search can still find lower ones. A sputtered or ALD film isn't made so, and its structure may differ.", "known_errors": "Against PySCF's r²SCAN with all electrons in 11 small molecules, the gradients at In, Ga and Zn were on average 10 to 12% too small with the usual potentials, and 2 to 4% with semicore ones, which free the next s and p shells. With either they were about 4% too small at O, and 3% too large at H. In four cells of amorphous InGaZnO₄, semicore potentials raised In's by 10%, Ga's by 9% and Zn's by 4%. No value here is corrected for that. In five defects' cells with the usual potentials, a cutoff of 600 eV or four k-points moved an element's in r²SCAN by under 1% on average. No larger cell was tried, and no second code has repeated a film.", "lab_check": "Against seven measured couplings of Zn, Ga and O in crystalline oxides and hydroxides, r²SCAN's median miss was 20%, which misses our bar of 15%, LAK's 20% and HSE06's 18%. r²SCAN's were 20 to 26% too small at three Ga, 43% at the one Zn, and up to 17% too large at three O. With semicore potentials, which we tried afterwards, its median miss was 18%. We found none at In or H, or in a film.", "series": "Quadrupole couplings: oxygen vacancies in amorphous In–Ga–Zn oxide (In:Ga:Zn = 10:1:1)", "cell": {"name": "cell 4, site 130, from a later search", "atoms_with_no_defect": "In60 Ga6 Zn6 O105", "side_Å": 13.36, "film's_density_g/cm³": 6.57}, "charge": "+2", "metals_about_the_vacant_site_in_the_perfect_film": "In3Zn", "atoms_within_4_Å_of_the_defect_or_described_below,_by_their_numbers_in_this_cell,_xyz_in_Å": "the vacant site: 0.00 0.00 0.00; In 5: 0.81 -1.82 0.09; O 169: 1.51 -0.64 -1.47; Zn 70: -2.02 -0.55 0.71; In 39: 1.02 1.39 -1.42; O 124: -1.14 0.80 1.78; O 143: 1.56 1.75 0.68; O 133: -1.22 -2.13 -0.06; O 172: 1.09 -1.19 2.27; O 138: -2.62 0.40 -1.04; In 18: 0.93 0.91 2.63; Zn 71: -1.54 2.50 0.88; O 134: -0.46 2.95 -0.74; O 175: -0.24 1.50 -3.15; O 78: 2.89 -1.93 0.48; O 142: -1.12 -1.59 -3.13; In 9: -2.72 -1.79 -1.87; In 23: -2.19 1.97 -2.63; O 135: -3.04 -1.46 2.12", "about_this_form": ["The film doesn't go back once this defect is undone, so its changes include a lasting rearrangement."], "nuclei": [{"nucleus": "¹⁷O of atom 172", "is": "the most changed O within 4 Å", "neighbours_(and_how_many_O_each_metal_has)": "In at 2.13 Å (5 O), In at 2.14 Å (5 O), In at 2.29 Å (5 O), In at 2.29 Å (5 O)", "from_the_defect_Å": 2.79, "in_the_perfect_film": "In at 2.04 Å (5 O), In at 2.07 Å (5 O), In at 2.10 Å (5 O)", "moved_from_there_Å": 0.55, "in_the_perfect_film_in_r²SCAN": {"C_Q_MHz": 6.56, "η": 0.41}, "C_Q_MHz": {"r²SCAN": 2.39, "LAK": 2.31, "HSE06": 2.47}, "η": {"r²SCAN": 0.39, "LAK": 0.35, "HSE06": 0.41}}, {"nucleus": "⁶⁷Zn of atom 70", "is": "the most changed metal within 4 Å", "neighbours": "O at 1.93, 1.93, 1.96 and 2.08 Å; nearest metal In at 2.95 Å", "from_the_defect_Å": 2.21, "in_the_perfect_film": "O at 1.99, 2.02, 2.06, 2.08 and 2.09 Å; nearest metal In at 2.92 Å", "moved_from_there_Å": 0.12, "in_the_perfect_film_in_r²SCAN": {"C_Q_MHz": 20.4, "η": 0.61}, "C_Q_MHz": {"r²SCAN": 22.0, "LAK": 22.4, "HSE06": 22.2}, "η": {"r²SCAN": 0.65, "LAK": 0.64, "HSE06": 0.67}}], "other_atoms_within_4_Å": {"columns": "the atom (and its neighbours), its distance from the defect in Å, C_Q in MHz in the perfect film in r²SCAN, the same here in r²SCAN, LAK and HSE06, and η here in r²SCAN", "rows": ["In 5 (5 O, was 6 O) 2.00 236 314 309 332 0.90", "O 169 (In3) 2.20 3.75 5.56 5.13 5.82 0.42", "In 39 (5 O, was 6 O) 2.23 -237 120 117 126 0.21", "O 124 (In2Zn2) 2.26 -1.79 1.45 1.33 1.55 0.63", "O 143 (In3Zn) 2.44 -2.71 -2.50 -2.35 -2.67 0.74", "O 133 (In3Zn) 2.46 -2.46 3.44 3.19 3.63 0.89", "O 138 (In3Zn) 2.85 3.22 3.07 2.89 3.24 0.32", "In 18 (5 O) 2.94 174 -197 -195 -209 0.60", "Zn 71 (4 O) 3.07 -18.8 17.1 17.6 17.5 0.44", "O 134 (In3Zn) 3.08 -1.35 1.24 1.24 1.20 0.10", "O 175 (In4) 3.50 -1.55 1.92 1.88 1.95 0.45", "O 78 (In4) 3.51 2.96 2.38 2.31 2.43 0.84", "O 142 (In3, was In4) 3.69 1.23 4.04 3.69 4.27 0.14", "In 9 (6 O) 3.75 -221 -423 -421 -447 0.38", "In 23 (5 O) 3.95 -370 -336 -333 -354 0.56", "O 135 (InGaZn) 3.98 5.50 4.62 4.38 4.80 0.49"]}, "run_times": ["r²SCAN ground state, with core levels and field gradients, in VASP, 2 runs (176 to 177 atoms): 661 to 873 s each on 16 vCPUs (Intel Xeon).", "LAK ground state, with core levels and field gradients, in VASP (176 atoms): 632 s on 16 vCPUs (Intel Xeon).", "HSE06 ground state, with core levels and field gradients, in VASP (176 atoms): 3,279 s on 16 vCPUs (AMD EPYC)."]}